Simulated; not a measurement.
{"formula": "CaScP", "space_group": "I4/mmm", "property": "orbital make-up of the electronic states", "method": {"name": "r²SCAN, with Löwdin's projections of the states", "program": "our DFT code", "known_error": "In our tests on 61 crystals, our DFT code and VASP agreed within 0.05 eV on a centre and 1 point on a share nine times in ten, but another choice of orbitals often changes a share by 10 to 60% of itself, and typically moves a centre by 0.1 eV, or by 0.3 for an early metal's d and 0.7 for a metal's p."}, "notes": ["Our DFT code projects the states on free atoms' orbitals, made orthogonal by Löwdin's method, and our own script averages over energy, so counts and shares are approximate.", "A shell's centre is the mean energy of the middle 80% of its filled states, over all its element's atoms, and its marks are the means around their 10% and 90% points. Its count includes its share of the bonds, so a formally empty shell has one too.", "Energies are from the Fermi level, and states are counted down to −17 eV. A shell may have gaps between its marks, so its centre is a mean and needn't be a level. Weight in a distant band can pull a mark far out, and the centre too.", "Densities of states are of both spins, and are converged to about 5%, except beside narrow peaks and in dips. Those at the Fermi level are averaged over about 0.1 eV, so beside a steep edge they take in its tail.", "The rest of the states lies in shells that aren't named, such as most elements' outer s, or in no orbital, as between the atoms. Most metals' empty p shells aren't projected on, so their neighbours' counts and shares take in part of that weight.", "The empty d shell of Ca is projected on for the shares, and not for the counts.", "The d shells of Ca and Sc are wide enough to take in part of the neighbours' states, so their weight in the filled states and at the Fermi level can be too high.", "The remaining notes are on the crystal's structure and ground state.", "r²SCAN can give a metal moments that are too large, or that the real one lacks, and can choose the wrong order."], "caution": "The crystal's structure or ground state is in some doubt; see the notes after the results.", "values": {"filled_shells": {"Sc 3d": {"electrons_per_atom": 2.0, "centre_eV": -1.81, "lower_mark_eV": -5.7, "upper_mark_eV": -0.3}, "P 3p": {"electrons_per_atom": 4.6, "centre_eV": -3.54, "lower_mark_eV": -4.7, "upper_mark_eV": -2.6}}, "states_at_the_fermi_level_per_eV_per_atom": 0.49, "mean_states_per_eV_per_atom_in_ranges_from_the_fermi_level": {"−1.5 to 0 eV": 0.39, "−0.3 to 0 eV": 0.36, "0 to 0.3 eV": 0.78, "0 to 1.5 eV": 0.86}, "shares_at_the_fermi_level_percent": {"Sc 3d": 56, "Ca 3d": 31, "P 3p": 3, "the rest": 10}, "states_at_the_fermi_level_per_eV_per_atom_of_its_element": {"Ca 3d": 0.46, "Sc 3d": 0.82, "P 3p": 0.044}}, "structure": {"cell": {"a": 4.232, "c": 14.983}, "sites": [["Ca", "4e", 0, 0, 0.1767], ["Sc", "4c", 0, 0.5, 0], ["P", "4e", 0, 0, 0.375]], "relaxed_in": "r²SCAN", "starting_structure": "a calculated one from the Alexandria database"}, "ground_state": {"method": "r²SCAN", "program": "our DFT code", "energy_above_hull_meV_per_atom": 55, "magnetic_order": "ferromagnetic", "kind_of_order_is_decided_in_this_method": false}, "notes_on_the_results": {"notes": ["Within 1.5 eV of the Fermi level the density of states, per eV and atom and averaged over about 0.1 eV, is highest (1.21) at +0.55 eV. It stays above half of that from +0.03 to +1.28 eV. Within 1.5 eV of the Fermi level it is lowest (0.19) at the lower end of that range.", "The remaining notes are on the crystal's structure and ground state.", "The magnetic order is undecided, since the lowest states are too close to rank with confidence."]}, "run_times": {"this_property": ["Our DFT code, r²SCAN single point with density of states, 2 runs (6 atoms, 9×9×9 k-mesh, 16×16×16 k-mesh for the density of states, spin-polarised): 21 to 33 s each on 16 vCPUs (AMD EPYC).", "Of these, the runs added for the analysis of the shells (methods run: r²SCAN) used 8.8 vCPU-minutes.", "Of these, the runs added for the analysis of the Fermi level (methods run: r²SCAN) used 5.6 vCPU-minutes.", "A calculation may also rest on runs that weren't added for it."]}}